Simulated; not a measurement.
{"formula": "VP2O4Cl7", "space_group": "P-1", "property": "band gap", "method": {"name": "HSE06, without phonons or spin–orbit coupling, but for the values that name the coupling", "program": "dft", "known_error": ""}, "notes": ["Coordinates of k are in the reciprocal axes of the conventional cell."], "structure": {"cell": {"a": 7.955, "b": 8.156, "c": 10.137, "alpha": 94.76, "beta": 103.22, "gamma": 106.36}, "sites": [["V", "2i", 0.1046, 0.1596, 0.3094], ["P", "2i", 0.1747, 0.8542, 0.4925], ["P", "2i", 0.2881, 0.2483, 0.82], ["O", "2i", 0.0134, 0.7884, 0.5481], ["O", "2i", 0.145, 0.0991, 0.7316], ["O", "2i", 0.2033, 0.0248, 0.4419], ["O", "2i", 0.2724, 0.326, 0.3524], ["Cl", "2i", 0.0884, 0.7474, 0.8374], ["Cl", "2i", 0.1568, 0.6693, 0.344], ["Cl", "2i", 0.1809, 0.0194, 0.1478], ["Cl", "2i", 0.2064, 0.372, 0.9573], ["Cl", "2i", 0.4023, 0.8716, 0.6327], ["Cl", "2i", 0.3939, 0.425, 0.7138], ["Cl", "2i", 0.4975, 0.1882, 0.9291]], "relaxed_in": "r²SCAN+rVV10", "starting_structure": "a calculated one from the Materials Project"}, "values": {"band_gap_eV": 3.16, "gap_type": "indirect, but nearly direct", "valence_top_at": "zone-boundary point k = (−0.5, 0.5, 0.5)", "conduction_bottom_at": "Γ", "least_direct_gap_eV": 3.18, "least_direct_gap_at": "Γ", "band_gap_with_spin_orbit_eV": 3.16}, "ground_state": {"method": "r²SCAN+rVV10", "program": "dft", "energy_above_hull_meV_per_atom": 0, "band_gap_eV": 2.11, "magnetic_order": "none"}, "notes_on_the_results": {"notes": ["Spin–orbit coupling doesn't change the gap in r²SCAN on this structure, and so is taken not to change HSE06's."]}, "run_times": {"this_property": ["HSE06 single point with band energies (28 atoms, 18 k-points, bands at 7 k-points): 29 s on 32 vCPUs (AMD EPYC).", "r²SCAN single point (28 atoms, 18 k-points): 18 s on 4 vCPUs (Intel Xeon Platinum 8488C).", "r²SCAN single point (28 atoms, 75 k-points): 28 s on 16 vCPUs (Intel Xeon).", "r²SCAN single point with band energies, 3 runs (28 atoms, 18 k-points): from 14 s (bands at 15 k-points) to 50 s (bands at 88 k-points) on 16 vCPUs (Intel Xeon), summing to 87 s.", "r²SCAN+SOC single point with band energies (28 atoms, 18 k-points, with a search for the band edges over many further k-points): 41 s on 16 vCPUs (Intel Xeon).", "Together these used 58 vCPU-minutes.", "Of these, the runs added for a study of the band edges with spin–orbit coupling (methods run: r²SCAN, r²SCAN+SOC) used 43 vCPU-minutes.", "A calculation may also rest on runs that weren't added for it."]}}